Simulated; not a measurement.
{"formula": "CaCo2F6", "space_group": "P-31m", "property": "effective masses", "method": {"name": "r²SCAN+U without spin–orbit coupling or phonons, as the bare bands' conductivity masses, averaged over each edge's carriers at 300 K", "program": "The DFT code and BoltzTraP2 26.3.1"}, "notes": ["A carrier's mass is the harmonic mean over directions.", "The distance to the next band is the least at one k-point, among the states within 0.1 eV of the edge.", "A density-of-states mass is that of one band with both spins which would hold as many carriers.", "The moments are held in their order, which a real crystal may have lost at 300 K. Another order, even of nearly the same energy, can halve or double a heavy mass.", "Values are capped at 50 mₑ. A heavier mass is only rough, and the interpolation's noise can make it far too light.", "These masses can depend strongly on the U, and with the same U two codes differed by a quarter in one of our tests. Real carriers in such a crystal may hop as small polarons, which are left out.", "The remaining notes are on the crystal's structure and ground state.", "In our tests on five chlorides and bromides, the gap in r²SCAN with a U was up to 1.5 eV too narrow. We have tested no fluoride, whose gap may be several eV too narrow.", "r²SCAN+U can choose the wrong magnetic order, or give one to a crystal that really has none."], "caution": "Some of these results are doubtful; see the notes after them.", "structure": {"cell": {"a": 5.313, "c": 4.817}, "sites": [["Ca", "1a", 0, 0, 0], ["Co", "2d", "1/3", "2/3", 0.5], ["F", "6k", 0.3475, 0, 0.2757]], "relaxed_in": "r²SCAN+U (U = 2.3 eV on Co)", "starting_structure": "a calculated one from the Alexandria database"}, "values": {"electron_mass_mₑ": "over 50", "electron_masses_by_direction_mₑ": {"in the ab plane": "over 50", "along c": 41}, "electron_density_of_states_mass_mₑ": 22, "effective_density_of_conduction_states_at_300_K_per_cm3": 2.5e+21, "conduction_bottom_at": "Γ", "distance_to_the_next_conduction_band_of_its_spin_eV": 0.0, "distance_to_the_conduction_bottom_of_the_other_spin_eV": 0.55, "hole_mass_mₑ": 16, "hole_masses_by_direction_mₑ": {"in the ab plane": 12, "along c": "over 50"}, "hole_density_of_states_mass_mₑ": 13, "effective_density_of_valence_states_at_300_K_per_cm3": 1.2e+21, "valence_top_at": "Γ", "distance_to_the_next_valence_band_of_its_spin_eV": 0.0, "distance_to_the_valence_top_of_the_other_spin_eV": 0.72}, "ground_state": {"method": "r²SCAN+U", "program": "dft", "energy_above_hull_meV_per_atom": 26, "magnetic_order": "ferromagnetic", "kind_of_order_is_decided_in_this_method": false}, "notes_on_the_results": {"notes": ["Electrons, whose edge lies at Γ: 99 mₑ in the ab plane and 41.1 along c, with a harmonic mean of 67. Their density-of-states mass, that of one band with both spins which would hold as many carriers as all their valleys do, is 21.6 mₑ. At the edge's own wavevector, the next band of its spin lies 0.01 eV higher. Among the states within 0.1 eV of the edge, that vertical distance falls to zero. The other spin's edge lies about 0.55 eV higher.", "Holes, whose edge lies at Γ: 12.1 mₑ in the ab plane and 54 along c, with a harmonic mean of 16.3. Their density-of-states mass, that of one band with both spins which would hold as many carriers as all their valleys do, is 13.0 mₑ. Two bands of one spin meet at the edge. The other spin's edge lies about 0.72 eV lower.", "The remaining notes are on the crystal's structure and ground state.", "The magnetic order is undecided, since the lowest states are too close to rank with confidence.", "The gap depends on the order: in r²SCAN+U and on the same k-points, another state, with opposed spins and no net moment, has a gap that is 0.05 eV wider."], "on_the_method": {"known_error": "We have no test on magnets or on bands as narrow as its electrons' and holes', whose masses depend strongly on the functional and the U, and whose real carriers often hop as small polarons."}}, "run_times": {"this_property": ["r²SCAN+U single point with band energies, 3 runs (9 atoms, 392 k-points, spin-polarised): from 11 s (bands at 70 k-points) to 20 s (bands at 320 k-points) on 16 vCPUs (AMD EPYC), summing to 46 s.", "r²SCAN+U single point with band energies (9 atoms, 392 k-points, bands at 30 k-points, spin-polarised): 17 s on 4 vCPUs (AMD EPYC).", "BoltzTraP2, band interpolation and Boltzmann transport (9 atoms, 6 bands, 76 irreducible k-points): 5 s on 4 vCPUs (AMD EPYC).", "Together these used 14 vCPU-minutes."]}}